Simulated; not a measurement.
{"formula": "K2PaWO6", "space_group": "Fm-3m", "property": "plasma frequency and Fermi velocity", "method": {"name": "r²SCAN", "program": "The DFT code and BoltzTraP2 26.3.1", "known_error": "In our tests on 28 metals, its plasma frequencies missed the measured ones by 13% in the median and were mostly too high, most of all in the magnets Fe and FeSn, at 1.7 and 2.6 times the measured."}, "notes": ["BoltzTraP2 interpolated the bands from 56 irreducible k-points. The sums over the Fermi surface are at 300 K, without spin–orbit coupling. The plasma frequency is Drude's, unscreened. All electrons are taken to have one mean free path λ, which isn't calculated. Correlations that make electrons heavier are left out.", "In reality an actinide's 5f bands are much changed by spin–orbit coupling and by correlation, which are left out, so these figures are only a rough guide wherever those bands reach the Fermi level.", "These are the figures of the magnetic order that is given, and can change much with that order.", "The remaining notes are on the crystal's structure and ground state.", "Few compounds of Pa have been made, so a missing competing phase is likelier than usual.", "Without a U, r²SCAN can turn an insulating oxide or halide with moments into a metal.", "The magnetic orders were compared without spin–orbit coupling, which is strong on W, and can change which is lowest.", "r²SCAN can give a metal moments that are too large, or that the real one lacks, and can choose the wrong order."], "caution": "The crystal's structure or ground state is in some doubt; see the notes after the results.", "structure": {"cell": {"a": 8.301}, "sites": [["K", "8c", 0.25, 0.25, 0.25], ["Pa", "4a", 0, 0, 0], ["W", "4b", 0.5, 0.5, 0.5], ["O", "24e", 0.2638, 0, 0]], "relaxed_in": "r²SCAN", "starting_structure": "a calculated one from the Alexandria database"}, "values": {"plasma_frequency_eV": 1.84, "rms_fermi_velocity_1e5_m_per_s": 2.0, "resistivity_times_mean_free_path_1e-16_ohm_m2": 31.6, "spin_polarisation_of_current_percent": 100}, "ground_state": {"method": "r²SCAN", "program": "dft", "energy_above_hull_meV_per_atom": 64, "magnetic_order": "ferromagnetic"}, "notes_on_the_results": {"notes": ["The mean plasma frequency is 1.84 eV for the majority spin and 0.00 eV for the minority spin, which add in squares. In these sums the two spins have 0.46 and 0.00 states per eV and atom. With one relaxation time, the current's spin polarisation is 100%, in favour of the majority spin.", "The remaining notes are on the crystal's structure and ground state.", "The crystal's relaxation began in space group I4/mmm with 10 atoms in the primitive cell, and ended within 0.03 Å of the higher symmetry of space group Fm-3m.", "The W ions lie on a symmetry axis and, by a rough count from the net moment, may have their d level partly filled. Uniform strains that split it led to no clearly lower state, but no run started from a Jahn–Teller distortion that alternates from ion to ion. So r²SCAN could have missed a gap that needs such a distortion, or an order of the orbitals or charges."]}, "run_times": {"this_property": ["r²SCAN single point with band energies, 3 runs (10 atoms, 864 k-points, spin-polarised): from 7 s (bands at 29 k-points) to 20 s (bands at 320 k-points) on 16 vCPUs (AMD EPYC), summing to 34 s.", "BoltzTraP2, band interpolation and Boltzmann transport, 2 runs (10 atoms, 6 bands): 3 s (29 irreducible k-points) and 3 s (56 irreducible k-points) on 4 vCPUs (Intel Xeon).", "Together these used 9.5 vCPU-minutes."]}}